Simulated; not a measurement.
{"formula": "Ag6AuGa", "space_group": "P4/mmm", "property": "Bader charges", "method": {"name": "r²SCAN, with Bader's analysis of the density", "program": "our DFT code", "known_error": "In our tests on over 100 crystals, our DFT code's and VASP's mean charges of an element differed by 0.01 e in the median, and by about 0.3 e at most, in perchlorates, where our DFT code's match a calculation with all the electrons."}, "notes": ["A Bader charge is not an oxidation state: in a salt it's usually smaller, and in an alloy it also counts how the atoms share the space.", "Our own script averages the atoms' charges, and gives any maximum of the density on a bond between two like atoms of a non-metal or metalloid to those atoms.", "Electrons between the atoms, as in an electride, count as an atom's unless the density has a maximum there.", "The values leave out spin–orbit coupling."], "structure": {"cell": {"a": 5.838, "c": 4.024}, "sites": [["Ag", "2e", 0, 0.5, 0.5], ["Ag", "4j", 0.2531, 0.2531, 0], ["Au", "1b", 0, 0, 0.5], ["Ga", "1d", 0.5, 0.5, 0.5]], "relaxed_in": "r²SCAN", "starting_structure": "a calculated one from the Alexandria database"}, "values": {"mean_charges_e": {"Ag": 0.02, "Au": -0.38, "Ga": 0.27}, "mean_basin_volumes_Å3": {"Ag": 16.9, "Au": 19.9, "Ga": 15.6}}, "ground_state": {"method": "r²SCAN", "program": "our DFT code", "energy_above_hull_meV_per_atom": 39, "magnetic_order": "none"}, "run_times": {"this_property": ["Our DFT code, r²SCAN single point with Bader charges (8 atoms, 648 k-points): 28 s on 4 vCPUs (AMD EPYC)."]}}